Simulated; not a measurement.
{"formula": "Na2Ti2Sb2O", "space_group": "I4/mmm", "property": "surface energy and work function", "of": {"face": "(1 0 3)", "terminations": ["TiO, with Sb at 0.45 Å beneath it as cut", "Sb, with Na at 1.06 Å beneath it as cut"]}, "method": {"name": "r²SCAN on a slab", "program": "dft", "known_error": "In our r²SCAN tests on four faces of Fe and Ni, work functions were 0.25 to 1.0 eV too low, and Fe's mean surface energy matched measurement; other magnets' are untested."}, "notes": ["The surface stress is rough: in our test on one face of a metal, it went from 0.8 to 1.9 N/m with the mesh and the thickness.", "The moments are sizes, for each element's outermost atoms, however deep those lie. Each is within a sphere whose radius is about 0.4 of its atom's shortest bond, so a change in that bond at the face changes the value by that alone.", "The slab's two sides differ, so its energy and stress are their means, and any pair of numbers is in the order of the terminations.", "The slab is bare and stoichiometric. A learned potential (PET-OMat) chose its cut and starting positions, from which r²SCAN relaxed it, with its middle held. A reconstruction may have been missed, and no other thickness was tried.", "The values leave out spin–orbit coupling.", "The remaining notes are on the crystal's structure and ground state.", "r²SCAN can give a metal moments that are too large, or that the real one lacks, and can choose the wrong order."], "caution": "Some of these results are doubtful; see the notes after them.", "values": {"mean_surface_energy_J_per_m2": 0.76, "work_function_eV": [3.17, 3.38], "mean_tensile_surface_stress_averaged_over_directions_N_per_m": 0.1, "outer_atoms_move_out_from_slab_middle_A": [{"Ti": -0.27, "O": -0.22}, {"Sb": {"least": -0.04, "greatest": 0.09}}], "moment_within_spheres_of_topmost_atoms_μB": [{"Ti": 0.66}, {"Ti": 0.4}], "their_moment_within_spheres_in_the_crystal_μB": [{"Ti": 0.53}, {"Ti": 0.53}]}, "structure": {"cell": {"a": 4.168, "c": 16.51}, "sites": [["Na", "4e", 0, 0, 0.181], ["Ti", "4c", 0, 0.5, 0], ["Sb", "4e", 0, 0, 0.3788], ["O", "2a", 0, 0, 0]], "relaxed_in": "r²SCAN", "starting_structure": "a measured one from the Crystallography Open Database", "slab": {"atoms": 56, "thickness_A": 13.3, "surface_cell": {"a": 8.34, "b": 10.56, "gamma": 78.6}}}, "ground_state": {"method": "r²SCAN", "program": "dft", "energy_above_hull_meV_per_atom": 0, "magnetic_order": "antiferromagnetic"}, "notes_on_the_results": {"notes": ["Those differ slightly, which adds to the error of any difference between the runs, and can by itself fail a check.", "Relaxing forms new Sb–Sb bonds of 2.86 Å.", "It moves Sb atoms by up to 1.2 Å, so the values are of a face that has rearranged, and may no longer end as it was cut.", "The slab was started in the crystal's magnetic order, and no other was tried, but the spins of some Ti atoms near a face turned over.", "The cut breaks 13.9 Na–Sb (3.10 to 3.27 Å), 4.6 Ti–Sb (2.87 to 2.90 Å), 4.6 Ti–Ti (2.90 to 2.99 Å), 2.3 Na–O (2.98 to 3.00 Å) and 2.3 Ti–O (2.08 Å) bonds per nm², for the two new faces together.", "Another cut of this face gives 0.81 J/m².", "The remaining notes are on the crystal's structure and ground state.", "In its magnetic order, a distortion shifts atoms by up to 0.03 Å, which is averaged out in the structure that is given.", "The ground state's bands, in r²SCAN, touch or overlap only slightly, and that functional can close a real gap."]}, "run_times": {"this_property": ["The learned potential PET-OMat, first guess at the structure, which DFT may not use (28 atoms): 12 s on 4 vCPUs (AMD EPYC).", "The learned potential PET-OMat, screening and relaxations of candidate slabs, 3 runs (at most 96 atoms): from 42 s (1 face) to 3.0 min (10 faces) on 16 vCPUs (AMD EPYC), summing to 4.7 min.", "r²SCAN relaxation in a fixed cell (56 atoms, 25 k-points, spin-polarised, cell with vacuum, 5 steps): 6 s on one H100 GPU.", "r²SCAN relaxation in a fixed cell, 3 runs (56 atoms, spin-polarised, cell with vacuum): from 13 min (25 k-points, 7 steps) to 22 min (25 k-points, 10 steps) on 16 vCPUs (Intel Xeon), summing to 50 min.", "r²SCAN single point (56 atoms, 49 k-points, spin-polarised, cell with vacuum): 8 s on one H100 GPU.", "r²SCAN single point, 7 runs (spin-polarised): from 95 s (28 atoms, 392 k-points) to 9.6 min (56 atoms, 49 k-points, cell with vacuum) on 16 vCPUs, summing to 40 min.", "r²SCAN relaxation in a fixed cell, with its SCF unconverged (56 atoms, 20 k-points, spin-polarised, cell with vacuum): 1.9 h on 16 vCPUs (Intel Xeon).", "r²SCAN relaxation in a fixed cell (56 atoms, 20 k-points, spin-polarised, cell with vacuum, 9 steps): 3.2 h on 32 vCPUs (Intel Xeon).", "Together these used 159 vCPU-hours and 14 s of an H100.", "These runs were for 5 cuts of its faces together."]}}